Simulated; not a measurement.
{"formula": "BaFe2C2", "space_group": "I4/mmm", "property": "electric field gradients and quadrupole couplings", "method": {"name": "r²SCAN", "program": "dft", "known_error": "In our tests on 74 crystals, none a known magnet or with a U, 83 quadrupole couplings lay typically 10% from the measured ones, but small ones can be far off, and in four salts with nearly degenerate d orbitals Fe's Mössbauer splittings were mostly 1.6 to 3 times too large."}, "notes": ["The gradients are for atoms at rest. Vzz is the tensor's principal value of largest size. A coupling is the size of eQVzz/h, for the isotope's tabulated quadrupole moment Q (Stone, IAEA, INDC(NDS)-0833, 2021).", "The gradients are those of the magnetic state, whose order, uneven filling of the orbitals or slight distortion can give a site a gradient or an asymmetry that the structure's symmetry forbids. Where it makes a site's atoms differ, the largest is given. An NQR line leaves out the hyperfine field of that order, which would split it.", "The remaining notes are on the crystal's structure and ground state.", "r²SCAN puts the magnetic metals Cr, Fe and Co too low in energy beside many of their compounds, so one that has been made can seem unstable, most of all where that element is among its competing phases.", "r²SCAN can give a metal moments that are too large, or that the real one lacks, and can choose the wrong order."], "caution": "Some of these results are doubtful; see the notes after them.", "structure": {"cell": {"a": 3.548, "c": 11.241}, "sites": [["Ba", "2a", 0, 0, 0], ["Fe", "4d", 0, 0.5, 0.25], ["C", "4e", 0, 0, 0.3182]], "relaxed_in": "r²SCAN", "starting_structure": "a calculated one, made by putting other elements into a structure from the Materials Project or the Crystallography Open Database and relaxing it with the learned potential PET-OMat"}, "values": {"sites": {"Ba": {"Vzz_1e21_V_per_m2": -21.1, "asymmetry": 0.0, "Vzz_axis": "along c (towards a neighbouring C)", "isotope": "137Ba", "quadrupole_coupling_size_MHz": 121, "highest_NQR_line_MHz": 60.3}, "Fe": {"Vzz_1e21_V_per_m2": 6.03, "asymmetry": 0.0}, "C": {"Vzz_1e21_V_per_m2": 1.57, "asymmetry": 0.0}}}, "ground_state": {"method": "r²SCAN", "program": "dft", "energy_above_hull_meV_per_atom": 161, "magnetic_order": "antiferromagnetic"}, "notes_on_the_results": {"notes": ["At Fe and C, a coarser mesh of k-points may change the gradient by up to a quarter, or by 0.04 × 10²¹ V/m² where it is small."]}, "run_times": {"this_property": ["r²SCAN single point with electric field gradients, 2 runs (10 atoms, spin-polarised): 42 s (1,296 k-points) and 83 s (2,890 k-points) on 16 vCPUs (AMD EPYC)."]}}